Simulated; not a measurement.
{"molecule": "Co(SiCl3)(CO)4", "what": "How tetracarbonyl(trichlorosilyl)cobalt ionises, takes up an electron and breaks into ions, in the gas", "formula": "C4Cl3CoO4Si", "ligands": {"SiCl3": "trichlorosilyl", "CO": "carbonyl"}, "about": "Each species is calculated as one molecule in vacuum, in its lowest form found. Molecules are chosen to fill series, and some have never been made.", "series": ["The ions of Co(CO)4X, in the gas", "The ions of Co(SiCl3)(CO)ₙ, in the gas", "Ions by the loss of X from Co(CO)4X, in the gas", "Ions by the loss of SiCl3 from Co(SiCl3)(CO)ₙ, in the gas", "Ions by the loss of CO from Co(CO)4X, in the gas", "Ions by the loss of CO from Co(SiCl3)(CO)ₙ, in the gas"], "method": {"program": "PySCF 2.15.1, with density fitting. Our own code converges most of its orbitals, by direct minimisation, moves the atoms, and does some of its sums in a faster order.", "structures": "Relaxed in ωB97X-D3(BJ) and def2-TZVP (def2-SVP on C and H past 12 atoms), with core potentials beyond Kr, and with diffuse s and p functions for an anion. Differences of its forces gave the harmonic vibrations. Hirshfeld's charges and spins rest on spherical, spin-restricted Hartree–Fock atoms in their ground configurations, with fractional fillings.", "search": "A neutral's shapes, conformers and spins were searched with the learned potential OrbMol-v2, and then with DFT. Each ion was relaxed in its likely spins, first in def2-SVP, from the neutral's structure, from forms that the potential proposed and, with up to 8 atoms, from stretched and bent ones. It's the lowest form that any start reached, even if its bonds changed. Other isomers weren't searched for, and may lie lower. A second search for Co(SiCl3)(CO)4⁻ started with a neutral ligand pulled off. For Co(SiCl3)(CO)4⁻, a low form with other bonds that the search had passed over was then tried in ωB97M-V. Whatever its spin, such a further form is given only if, with the shared terms, it's over 0.05 eV below the first in ωB97M-V, and below it in another functional too.", "energies": "Differences of single points on those structures, with all electrons and scalar relativity (X2C), in x2c-TZVPPall with diffuse s, p and d functions (on H, x2c-TZVPall with a diffuse s). Each electronic state is the lowest found in ωB97X-D3(BJ), and the other methods start from it. Open shells are unrestricted, and so is a singlet where that was found to lower it. The main method is ωB97M-V, whose VV10 term is added after convergence, and B2GP-PLYP is a double hybrid. Each species has the spin that is lowest in ωB97M-V, unless all three other functionals put another lower. PBE0, and r²SCAN more so, tend to spread a hole or an extra electron too widely, which makes such ions too stable. An anion counts only if it holds its electron, in ωB97M-V and at its own structure, since the energy of one that doesn't depends on the basis.", "shared_terms": "Every method's value includes the same spin–orbit shift, from two-component X2C with Boettger's screening, in a split-valence basis, with 30% exact and 70% non-collinear Slater exchange, whose spin part is scaled where a transition metal's spin would otherwise change. In tests that scaling itself lowered a state by up to 0.14 eV (2% of an ionisation energy), and which states had it isn't recorded. The shift can also miss much of a degenerate level's lowering, which matters most in small radicals of heavy metals. Adiabatic values and thresholds are for 0 K, with the same unscaled zero-point energies. Vertical ones have none. An affinity is positive where the anion lies below the neutral.", "neutrals_whose_search_was_refined_in_PBE0-D3(BJ)_in_dft": ["Co(SiCl3)(CO)4", "Co(CO)4", "SiCl3", "Co(SiCl3)(CO)3", "CO"]}, "checks_against_measurements": ["On 24 measured vertical ionisation energies of transition metals' compounds (d⁰ and d¹⁰ halides and oxides, metallocenes and two carbonyls), ωB97M-V is off by a mean of 0.22 eV (2.3%), which passes the limit of 5% that was set beforehand, as do its trends. It had no case like this one, so this counts as unchecked.", "On 23 measured adiabatic ionisation energies of transition metals' compounds (small oxides, carbonyls, Cp compounds and three monofluorides), ωB97M-V is off by a mean of 0.22 eV (2.9%), which passes the limit of 5% that was set beforehand, as do its trends. It had no case like this one, so this counts as unchecked.", "On 36 measured adiabatic electron affinities of transition metals' compounds (mostly oxides and carbonyls, with only two halides), ωB97M-V is off by a mean of 0.20 eV (9.8%), which passes the limit of 12% that was set beforehand, as do its trends. It had no case like this one, so this counts as unchecked.", "On 14 measured vertical detachment energies (two thirds of them of metal halides' closed-shell anions), ωB97M-V is off by a mean of 0.13 eV (2.7%), but that is too few to judge. It gave no value for 1 more. Its mean signed error is -2.0%, and its largest is 0.22 eV. Its differences between related molecules are 17% off, and 5 of the 5 that are clearly not zero have the right sign. The other methods' mean errors are PBE0-D3(BJ) 11.1% on 14, r²SCAN-D4 15.0% on 14, B2GP-PLYP-D3(BJ) 5.4% on 14, CCSD(T) 1.2% on 14.", "On 16 measured thresholds of dissociative ionisation (of halomethanes, three hydrides and three carbonyls), ωB97M-V is off by a mean of 0.25 eV (2.1%), which passes the limit of 3% that was set beforehand, as do its trends. It had no case like this one, so this counts as unchecked.", "Vertical affinities and the other thresholds have no check of their own."], "check_of_the_search": "120 of these molecules, of up to 25 atoms, were drawn at random and calculated again from other starts, with twice the search. Of 63 main-group ones, 59 kept their ionisation energies and adiabatic affinity within 0.05 eV (about 0.5% of an ionisation energy), and in 1 a value changed by over 0.2 eV or only one search found the ion. Of 57 with a transition metal, 54 kept their ionisation energies and adiabatic affinity within 0.05 eV (about 0.5% of an ionisation energy), and in none a value changed by over 0.2 eV or only one search found the ion.", "check_in_a_second_code": "Psi4 1.11 repeated ωB97M-V's single points for 56 small molecules drawn at random, from its own first guess and with no search for the electronic state. Of 99 adiabatic ionisation energies and affinities, 88 agree within 0.02 eV (about 0.2% of an ionisation energy, or 1% of an affinity), and 9 differ by over 0.1 eV. In 8 of those Psi4's total energies are the higher, as they would be if it stopped in a higher state. The median difference is 0.3 meV. ", "doubts": ["Some of these results are doubtful; see the notes after them."], "ionisation": {"vertical_ionisation_energy": {"eV": {"ωB97M-V": 8.84, "PBE0-D3(BJ)": 8.96, "r²SCAN-D4": 9.24, "B2GP-PLYP-D3(BJ)": 10.43}, "agreement": "They agree on its sign, and span 1.59 eV (18% of ωB97M-V's).", "of_which_eV": {"spin–orbit": -0.01}}, "adiabatic_ionisation_energy": {"eV": {"ωB97M-V": 7.93, "PBE0-D3(BJ)": 8.17, "r²SCAN-D4": 8.64, "B2GP-PLYP-D3(BJ)": 10.06}, "agreement": "They agree on its sign, and span 2.13 eV (27% of ωB97M-V's).", "of_which_eV": {"zero-point": -0.04, "spin–orbit": 0.0}}, "the_ion's_relaxation_from_the_neutral's_structure_in_ωB97M-V_eV": -0.88, "the_orbital_that_is_emptied_in_ωB97M-V": {"percent_on": {"Co 3d": 67, "C 2p": 13, "O 2p": 11, "C 2s": 5}, "rms_radius_Å": 1.4, "without_that_electron_it_is_a": "doublet"}}, "attachment": {"vertical_electron_affinity": {"eV": {"ωB97M-V": 0.59, "PBE0-D3(BJ)": 0.81, "r²SCAN-D4": 0.77, "B2GP-PLYP-D3(BJ)": -0.77}, "agreement": "They disagree on its sign, and span 1.58 eV (268% of ωB97M-V's).", "of_which_eV": {"spin–orbit": 0.0}}, "adiabatic_electron_affinity": {"eV": {"ωB97M-V": 1.46, "PBE0-D3(BJ)": 1.64, "r²SCAN-D4": 1.74, "B2GP-PLYP-D3(BJ)": 0.12}, "agreement": "They agree on its sign, and span 1.62 eV (111% of ωB97M-V's).", "of_which_eV": {"zero-point": 0.1, "spin–orbit": 0.0}}, "anion's_vertical_detachment_energy": {"eV": {"ωB97M-V": 2.46, "PBE0-D3(BJ)": 2.74, "r²SCAN-D4": 2.77, "B2GP-PLYP-D3(BJ)": 1.68}, "agreement": "They agree on its sign, and span 1.09 eV (44% of ωB97M-V's).", "of_which_eV": {"spin–orbit": 0.0}}, "the_ion's_relaxation_from_the_neutral's_structure_in_ωB97M-V_eV": -0.78, "the_extra_electron's_orbital_in_the_relaxed_anion_in_ωB97M-V": {"percent_on": {"Co 3d": 31, "C 2p": 24, "O 2p": 14, "C 2s": 10, "Si 3s": 8, "Cl 3p": 5, "Si 3p": 4, "beyond the free atoms' filled and partly filled shells": 4}, "rms_radius_Å": 2.1, "without_that_electron_it_is_a": "singlet"}}, "breaking": {"a_threshold_is": "The least energy that an electron has to bring, for two parts at rest in their lowest forms. An ion can appear later than that, since no barrier or rate of breaking is calculated, and attachment happens only at the molecule's resonances, which aren't calculated either. A negative threshold means that the step gives out energy. To break a bond into neutrals or an ion pair, an electron usually has to excite the molecule first, which can take several eV more than the energy given. Only the breaks that are listed were calculated, and another, such as one within a ligand or the loss of H2 or HX, may need less.", "breaks": [{"parts": [{"species": "Co(CO)4", "name": "tetracarbonylcobalt", "spins": {"Co(CO)4": "doublet", "Co(CO)4⁺": "triplet", "Co(CO)4⁻": "singlet"}, "in_ωB97M-V_eV": {"adiabatic ionisation energy": 7.02, "adiabatic electron affinity": 2.27}}, {"species": "SiCl3", "name": "silicon trichloride", "spins": {"SiCl3": "doublet", "SiCl3⁺": "singlet", "SiCl3⁻": "singlet"}, "in_ωB97M-V_eV": {"adiabatic ionisation energy": 7.75, "adiabatic electron affinity": 3.03}}], "thresholds": [{"bond dissociation energy at 0 K": "Co(SiCl3)(CO)4 → Co(CO)4 + SiCl3", "eV": {"ωB97M-V": 2.55, "PBE0-D3(BJ)": 2.45, "r²SCAN-D4": 2.59, "B2GP-PLYP-D3(BJ)": 4.38}, "agreement": "They agree on its sign, and span 1.93 eV (76% of ωB97M-V's).", "of_which_eV": {"zero-point": -0.1, "spin–orbit": 0.0}}, {"dissociative ionisation": "e⁻ + Co(SiCl3)(CO)4 → Co(CO)4⁺ + SiCl3 + 2 e⁻", "eV": {"ωB97M-V": 9.57, "PBE0-D3(BJ)": 9.86, "r²SCAN-D4": 10.69, "B2GP-PLYP-D3(BJ)": 12.01}, "agreement": "They agree on its sign, and span 2.44 eV (25% of ωB97M-V's).", "of_which_eV": {"zero-point": -0.14, "spin–orbit": 0.0}, "dissociation_energy_of_Co(SiCl3)(CO)4⁺_into_these_in_ωB97M-V_eV": 1.64}, {"dissociative ionisation": "e⁻ + Co(SiCl3)(CO)4 → Co(CO)4 + SiCl3⁺ + 2 e⁻", "eV": {"ωB97M-V": 10.31, "PBE0-D3(BJ)": 10.4, "r²SCAN-D4": 10.57, "B2GP-PLYP-D3(BJ)": 12.21}, "agreement": "They agree on its sign, and span 1.90 eV (18% of ωB97M-V's).", "of_which_eV": {"zero-point": -0.08, "spin–orbit": 0.0}, "dissociation_energy_of_Co(SiCl3)(CO)4⁺_into_these_in_ωB97M-V_eV": 2.38}, {"dissociative attachment": "e⁻ + Co(SiCl3)(CO)4 → Co(CO)4⁻ + SiCl3", "eV": {"ωB97M-V": 0.28, "PBE0-D3(BJ)": -0.09, "r²SCAN-D4": -0.46, "B2GP-PLYP-D3(BJ)": -1.95}, "agreement": "They disagree on its sign, and span 2.23 eV (796% of ωB97M-V's).", "of_which_eV": {"zero-point": -0.07, "spin–orbit": 0.0}, "dissociation_energy_of_Co(SiCl3)(CO)4⁻_into_these_in_ωB97M-V_eV": 1.74}, {"dissociative attachment": "e⁻ + Co(SiCl3)(CO)4 → Co(CO)4 + SiCl3⁻", "eV": {"ωB97M-V": -0.47, "PBE0-D3(BJ)": -0.35, "r²SCAN-D4": -0.1, "B2GP-PLYP-D3(BJ)": 1.53}, "agreement": "They disagree on its sign, and span 2.00 eV (426% of ωB97M-V's).", "of_which_eV": {"zero-point": -0.13, "spin–orbit": 0.0}, "dissociation_energy_of_Co(SiCl3)(CO)4⁻_into_these_in_ωB97M-V_eV": 0.99}, {"ion pair": "e⁻ + Co(SiCl3)(CO)4 → Co(CO)4⁺ + SiCl3⁻ + e⁻", "eV": {"ωB97M-V": 6.54, "PBE0-D3(BJ)": 7.07, "r²SCAN-D4": 8.0, "B2GP-PLYP-D3(BJ)": 9.16}, "agreement": "They agree on its sign, and span 2.62 eV (40% of ωB97M-V's).", "of_which_eV": {"zero-point": -0.17, "spin–orbit": 0.0}}]}, {"parts": [{"species": "Co(SiCl3)(CO)3", "name": "tricarbonyl(trichlorosilyl)cobalt", "spins": {"Co(SiCl3)(CO)3": "singlet", "Co(SiCl3)(CO)3⁺": "doublet", "Co(SiCl3)(CO)3⁻": "doublet"}, "in_ωB97M-V_eV": {"adiabatic ionisation energy": 7.28, "adiabatic electron affinity": 2.84}}, {"species": "CO", "name": "carbon monoxide", "spins": {"CO": "singlet", "CO⁺": "doublet"}, "in_ωB97M-V_eV": {"adiabatic ionisation energy": 14.21}, "notes": ["No form of CO⁻ was found that holds its electron and lies less than 1 eV above CO, in ωB97X-D3(BJ) and without zero-point energy."]}], "thresholds": [{"bond dissociation energy at 0 K": "Co(SiCl3)(CO)4 → Co(SiCl3)(CO)3 + CO", "eV": {"ωB97M-V": 1.41, "PBE0-D3(BJ)": 1.58, "r²SCAN-D4": 1.73, "B2GP-PLYP-D3(BJ)": 2.19}, "agreement": "They agree on its sign, and span 0.78 eV (55% of ωB97M-V's).", "of_which_eV": {"zero-point": -0.1, "spin–orbit": 0.0}}, {"dissociative ionisation": "e⁻ + Co(SiCl3)(CO)4 → Co(SiCl3)(CO)3⁺ + CO + 2 e⁻", "eV": {"ωB97M-V": 8.69, "PBE0-D3(BJ)": 9.09, "r²SCAN-D4": 9.64, "B2GP-PLYP-D3(BJ)": 11.11}, "agreement": "They agree on its sign, and span 2.42 eV (28% of ωB97M-V's).", "of_which_eV": {"zero-point": -0.13, "spin–orbit": 0.0}, "dissociation_energy_of_Co(SiCl3)(CO)4⁺_into_these_in_ωB97M-V_eV": 0.76}, {"dissociative ionisation": "e⁻ + Co(SiCl3)(CO)4 → Co(SiCl3)(CO)3 + CO⁺ + 2 e⁻", "eV": {"ωB97M-V": 15.62, "PBE0-D3(BJ)": 15.56, "r²SCAN-D4": 15.56, "B2GP-PLYP-D3(BJ)": 16.22}, "agreement": "They agree on its sign, and span 0.66 eV (4% of ωB97M-V's).", "of_which_eV": {"zero-point": -0.09, "spin–orbit": 0.0}, "dissociation_energy_of_Co(SiCl3)(CO)4⁺_into_these_in_ωB97M-V_eV": 7.69}, {"dissociative attachment": "e⁻ + Co(SiCl3)(CO)4 → Co(SiCl3)(CO)3⁻ + CO", "eV": {"ωB97M-V": -1.44, "PBE0-D3(BJ)": -1.37, "r²SCAN-D4": -1.3, "B2GP-PLYP-D3(BJ)": 0.32}, "agreement": "They disagree on its sign, and span 1.76 eV (122% of ωB97M-V's).", "of_which_eV": {"zero-point": -0.14, "spin–orbit": 0.0}, "dissociation_energy_of_Co(SiCl3)(CO)4⁻_into_these_in_ωB97M-V_eV": 0.03}, {"ion pair": "e⁻ + Co(SiCl3)(CO)4 → Co(SiCl3)(CO)3⁻ + CO⁺ + e⁻", "eV": {"ωB97M-V": 12.78, "PBE0-D3(BJ)": 12.61, "r²SCAN-D4": 12.53, "B2GP-PLYP-D3(BJ)": 14.34}, "agreement": "They agree on its sign, and span 1.81 eV (14% of ωB97M-V's).", "of_which_eV": {"zero-point": -0.14, "spin–orbit": 0.0}}]}], "notes": ["In ωB97M-V the lowest dissociative ionisation here is e⁻ + Co(SiCl3)(CO)4 → Co(SiCl3)(CO)3⁺ + CO + 2 e⁻, at 8.69 eV. It's the lowest in the other methods too.", "In ωB97M-V the lowest dissociative attachment here is e⁻ + Co(SiCl3)(CO)4 → Co(SiCl3)(CO)3⁻ + CO, at -1.44 eV. Another is lower in B2GP-PLYP-D3(BJ)."]}, "structures": [{"species": "Co(SiCl3)(CO)4", "spin": "singlet", "in_ωB97X-D3(BJ)": {"parts": [{"part": "Co", "count": 1, "Hirshfeld_charge_e": -0.1}, {"part": "SiCl3", "count": 1, "distances_Å": {"Co–Si": 2.238}, "Hirshfeld_charge_e": -0.11}, {"part": "CO", "count": 3, "distances_Å": {"Co–C": 1.801}, "Hirshfeld_charge_e": 0.04}, {"part": "CO", "count": 1, "distances_Å": {"Co–C": 1.816}, "Hirshfeld_charge_e": 0.08}], "angles_degrees": {"C–Co–C": [96, 119], "C–Co–Si": [84, 180]}, "zero_point_energy_eV": 1.114, "atoms_Å": "Co 0.000 0.000 0.000; Cl 1.410 1.937 2.648; Si 0.119 0.411 2.196; Cl 0.762 -1.209 3.273; Cl -1.687 0.943 3.003; C 1.764 -0.330 0.153; O 2.879 -0.543 0.227; C -1.173 -1.277 0.489; O -1.916 -2.088 0.776; C -0.095 -0.334 -1.783; O -0.153 -0.542 -2.897; C -0.563 1.708 -0.104; O -0.920 2.784 -0.190"}}, {"species": "Co(SiCl3)(CO)4⁺", "spin": "doublet", "⟨S²⟩_in_ωB97M-V": 0.79, "starts_relaxed": {"by the learned potential": 21, "by DFT": 2}, "in_ωB97X-D3(BJ)": {"parts": [{"part": "Co", "count": 1, "Hirshfeld_charge_e": 0.04, "Hirshfeld_spin": 1.01}, {"part": "SiCl3", "count": 1, "distances_Å": {"Co–Si": 2.314}, "Hirshfeld_charge_e": 0.15, "Hirshfeld_spin": -0.07}, {"part": "CO", "count": 2, "distances_Å": {"Co–C": 1.892}, "Hirshfeld_charge_e": 0.2, "Hirshfeld_spin": 0.02}, {"part": "CO", "count": 1, "distances_Å": {"Co–C": 1.933}, "Hirshfeld_charge_e": 0.21, "Hirshfeld_spin": 0.01}, {"part": "CO", "count": 1, "distances_Å": {"Co–C": 1.941}, "Hirshfeld_charge_e": 0.19, "Hirshfeld_spin": 0.02}], "angles_degrees": {"C–Co–C": [96, 97, 101, 154], "C–Co–Si": [83, 87, 176]}, "zero_point_energy_eV": 1.079, "atoms_Å": "Co 0.000 0.000 0.000; Cl 1.413 1.898 2.700; Si 0.120 0.407 2.275; Cl 0.762 -1.357 3.017; Cl -1.677 0.919 3.039; C 1.873 0.254 0.077; O 2.990 0.378 0.064; C -1.623 -0.857 0.461; O -2.585 -1.395 0.677; C -0.052 -0.480 -1.872; O -0.087 -0.742 -2.963; C -0.606 1.832 -0.208; O -0.956 2.896 -0.290"}}, {"species": "Co(SiCl3)(CO)4⁻", "spin": "doublet", "⟨S²⟩_in_ωB97M-V": 0.78, "starts_relaxed": {"by the learned potential": 20, "by DFT": 3}, "in_ωB97X-D3(BJ)": {"parts": [{"part": "Co", "count": 1, "Hirshfeld_charge_e": -0.16, "Hirshfeld_spin": 0.58}, {"part": "SiCl3", "count": 1, "distances_Å": {"Co–Si": 2.237}, "Hirshfeld_charge_e": -0.4, "Hirshfeld_spin": 0.06}, {"part": "CO", "count": 2, "distances_Å": {"Co–C": 1.779}, "Hirshfeld_charge_e": -0.11, "Hirshfeld_spin": 0.0}, {"part": "CO", "count": 1, "distances_Å": {"Co–C": 2.082}, "Hirshfeld_charge_e": -0.13, "Hirshfeld_spin": 0.34}, {"part": "CO", "count": 1, "distances_Å": {"Co–C": 1.812}, "Hirshfeld_charge_e": -0.09, "Hirshfeld_spin": 0.02}], "angles_degrees": {"C–Co–C": [89, 97, 120], "C–Co–Si": [88, 89, 175]}, "zero_point_energy_eV": 1.013, "atoms_Å": "Co 0.000 0.000 0.000; Cl 1.576 1.516 2.982; Si 0.074 0.250 2.221; Cl 0.376 -1.485 3.373; Cl -1.641 1.060 3.138; C 1.655 -0.648 0.079; O 2.718 -1.071 0.209; C -1.385 -1.091 0.233; O -2.265 -1.799 0.459; C -0.045 -0.423 -2.039; O 0.046 -1.372 -2.692; C -0.267 1.786 -0.148; O -0.434 2.922 -0.163"}}], "notes_on_the_results": {"doubts": ["ωB97M-V lies 0.53 eV outside the other functionals' range for e⁻ + Co(SiCl3)(CO)4 → Co(CO)4⁺ + SiCl3⁻ + e⁻ (and over 0.3 eV for 2 more thresholds), so the main value is unsure. In smaller compounds of transition metals where it did so, CCSD(T) usually lay towards the others.", "The double hybrid lies 1.79 eV outside the other functionals' range for Co(SiCl3)(CO)4 → Co(CO)4 + SiCl3 (and over 0.6 eV for the anion's vertical detachment energy, the vertical ionisation energy, the adiabatic electron affinity, the vertical electron affinity, the adiabatic ionisation energy and 8 more thresholds). Either side may be wrong, as where one determinant describes a species badly.", "In the reference determinant of B2GP-PLYP-D3(BJ), Co(SiCl3)(CO)4⁺ is a mixture of spins (⟨S²⟩ is 1.09, against 0.75 for a pure doublet), which makes B2GP-PLYP-D3(BJ) less sure.", "In the reference determinant of B2GP-PLYP-D3(BJ), Co(SiCl3)(CO)4⁻ is a mixture of spins (⟨S²⟩ is 1.32, against 0.75 for a pure doublet), which makes B2GP-PLYP-D3(BJ) less sure.", "In the reference determinant of B2GP-PLYP-D3(BJ), Co(CO)4 is a mixture of spins (⟨S²⟩ is 1.35, against 0.75 for a pure doublet), which makes B2GP-PLYP-D3(BJ) less sure.", "The methods disagree on the spin of Co(CO)4⁺: the singlet is lower in B2GP-PLYP-D3(BJ), by up to 0.09 eV. The relaxed Co(CO)4⁺ is taken as the triplet in every method.", "In the reference determinant of B2GP-PLYP-D3(BJ), Co(SiCl3)(CO)3⁺ is a mixture of spins (⟨S²⟩ is 1.21, against 0.75 for a pure doublet), which makes B2GP-PLYP-D3(BJ) less sure.", "In the reference determinant of B2GP-PLYP-D3(BJ), Co(SiCl3)(CO)3⁻ is a mixture of spins (⟨S²⟩ is 1.29, against 0.75 for a pure doublet), which makes B2GP-PLYP-D3(BJ) less sure.", "In the reference determinant of B2GP-PLYP-D3(BJ), Co(SiCl3)(CO)4⁻ at the neutral's structure is a mixture of spins (⟨S²⟩ is 1.43, against 0.75 for a pure doublet), which makes B2GP-PLYP-D3(BJ) less sure."]}, "run_times": ["ωB97X-D3(BJ) relaxations of a neutral species, with its vibrations, and its single points in four functionals and with spin–orbit coupling, and its ions at that structure, its Hartree–Fock orbitals and its dipole in small fields, in PySCF (13 atoms): 2,043 s on 16 vCPUs (AMD EPYC).", "search over the ions' shapes, conformers and spins, with the learned potential OrbMol-v2, 4 runs (4 to 13 atoms): 15 to 66 s each on 4 vCPUs (AMD EPYC).", "ωB97X-D3(BJ) relaxations of a cation, with its vibrations, and its single points in four functionals and with spin–orbit coupling, in PySCF (13 atoms): 1,496 s on 16 vCPUs (AMD EPYC).", "ωB97X-D3(BJ) relaxations of an anion, with its vibrations, and its single points in four functionals and with spin–orbit coupling, in PySCF (13 atoms): 4,252 s on 16 vCPUs (AMD EPYC).", "ωB97X-D3(BJ) relaxations of an anion, with its vibrations, and its single points in four functionals and with spin–orbit coupling, in PySCF (13 atoms): 2,857 s on 32 vCPUs (AMD EPYC).", "ωB97X-D3(BJ) relaxations of an anion, with its vibrations, and its single points in four functionals and with spin–orbit coupling, in PySCF, 3 runs (9 to 13 atoms): 1,157 to 6,431 s each on 8 vCPUs (AMD EPYC, Intel Xeon).", "ωB97X-D3(BJ) relaxations of a neutral species, with its vibrations, and its single points in four functionals and with spin–orbit coupling, and its ions at that structure, its Hartree–Fock orbitals and its dipole in small fields, in PySCF, 2 runs (9 to 11 atoms): 2,097 to 5,327 s each on 8 vCPUs (AMD EPYC).", "ωB97X-D3(BJ) relaxations of a cation, with its vibrations, and its single points in four functionals and with spin–orbit coupling, in PySCF, 2 runs (9 to 11 atoms): 1,910 to 5,326 s each on 8 vCPUs (AMD EPYC, Intel Xeon).", "ωB97X-D3(BJ) relaxations of a neutral species, with its vibrations, and its single points in four functionals and with spin–orbit coupling, and its ions at that structure, its Hartree–Fock orbitals and its dipole in small fields, in PySCF, 2 runs (2 to 4 atoms): 21 to 231 s each on 4 vCPUs (AMD EPYC).", "ωB97X-D3(BJ) relaxations of a cation, with its vibrations, and its single points in four functionals and with spin–orbit coupling, in PySCF, 2 runs (2 to 4 atoms): 26 to 164 s each on 4 vCPUs (AMD EPYC).", "ωB97X-D3(BJ) relaxations of an anion, with its vibrations, and its single points in four functionals and with spin–orbit coupling, in PySCF (4 atoms): 212 s on 4 vCPUs (AMD EPYC).", "ωB97X-D3(BJ) relaxations of an anion, in PySCF (2 atoms): 14 s on 4 vCPUs (AMD EPYC)."]}